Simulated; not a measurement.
{"material": "amorphous SiO₂/largely crystalline HfO₂ with an oxide layer of Ho, at 10.9×10¹⁴ cations/cm²", "family": "thinner and thicker dipole layers between amorphous silica and largely crystalline hafnia", "design": {"dopant": "Ho", "codopant": null, "share": 50, "cations": 12}, "added_cations_1e14_per_cm2": {"Ho": 10.88}, "method": "Learned potentials made this structure. NEP89 quenched the two films, and PET-MAD relaxed them, and then, with every mass set to 25 u, melted the middle of the stack at 5000 K, held it at 3200 K for 4.5 ps, cooled it to 1400 K in 9 ps and then to 100 K, and relaxed it. r²SCAN in our DFT code at 500 eV (PAW, Γ point, dipole correction) then relaxed it for up to 12 steps, towards 0.12 eV/Å. Atoms tagged 0 stayed where the potentials put them, and those tagged 2 moved as one body. The undoped stacks' and crystalline oxides' values were calculated beforehand in our DFT code, with the same PAW files. A threshold shift is the vacuum step of a blank, which is the same stack with a layer of HfO₂, less this stack's. The learned potential is poor for open 4f shells, so it melted Y in place of Ho, and only the DFT relaxation tells the two apart. There Ho is trivalent, with its 4f electrons held in the core, so their levels are left out of the gap. The blank's layer has as many cations as this one. What HSE06 adds to the blank is taken from a blank with eight. No cell was tested for whether bonds still join the silica to the hafnia.", "check_against_measurements": "At this dose the method failed its check. With La, Al and Y, mean shifts from the blank were 0.37 V off, where predicting no shift gives 0.29, though the three came out in the measured order. From the stack with no layer, which wasn't the check's zero, they were 0.20 V off. The measured values were interpolated or scaled from other doses, and the other elements and quantities are unchecked at this one. No measured shift was compared for Ho.", "limits": "There is no silicon channel, gate metal or fixed charge, and the layer was put at the interface by hand. The potentials have no explicit long-range electrostatics. PET-MAD's energies favour large dipoles more than r²SCAN's do, so it probably exaggerates differences between layers. The slab's free faces can set its gap. The melt's height is fixed by an assumed volume for each oxide, which the added thickness mostly repeats.", "note": "This is one small glass. Its step scatters from glass to glass by 0.6 to 1.2 V, depending on the layer, so only the mean of many is a prediction. A state's shares are as our DFT code divides it among the atoms, and another division would give other shares.", "caution": "Some of these results are doubtful; see the notes after them.", "zero_of_the_shifts": "The blank only adds HfO₂ to HfO₂, which should shift nothing, yet its vacuum step lies 0.41 ± 0.05 V from that of the stack with no layer, for an unknown cause. So the zero of these shifts is unsure by about that much, and those from the blank were mostly more negative than the measured ones.", "threshold_shift_of_all_cells_V": {"mean": -0.715, "standard_error": 0.075, "cells": 128, "mean_from_the_stack_with_no_layer": -0.305}, "r2SCAN": {"vacuum_step_hafnia_less_silica_eV": -0.95, "slab_gap_eV": 4.152, "highest_filled_state_shares": {"Si": 0.01, "O": 0.95, "Hf": 0.0, "Ho": 0.05}, "lowest_empty_state_shares": {"Si": 0.01, "O": 0.46, "Hf": 0.49, "Ho": 0.04}, "threshold_shift_V": -0.504, "largest_force_left_eV_per_angstrom": 0.116, "dopants": {"Ho": {"effective_coordination_number": 5.19, "oxygen_bond_angstrom": 2.254, "share_of_its_oxygens_on_Si": 0.44, "share_of_its_oxygens_on_Hf": 0.44}}, "Si_O_Si_bridges": 41, "oxygens_on_one_Si": 14, "O_O_bonds": 0}, "structure_from_the_learned_potentials": {"cell_angstrom": [10.5, 10.5, 31.0], "elements": "Si O O O O Si O Si O O O O O O O O Si O O O O Si Si O Si Si Si Si O O O O O O O O O Si O O O Si Si O O O Si O Si Si Si Si O O Si O O O O O O O Si Si O O Si Si O Si O O O O O O O Hf O O O O O O Hf Hf Hf Hf Hf Hf Hf O O Hf Hf Hf Hf Hf Hf Hf Hf Hf Hf O O O O O Hf O O O Hf O O Hf O O O O O O O O O O O O O Hf O O Hf O O O O O Hf O O O O O Ho O Ho Ho Ho O Ho Ho Ho O O O O Ho Ho O O O O Ho O O O O Ho Ho O O O O", "tags": "000001100110010111111111100010001000000110111110011101001001010011111110221112121112121112222121111112212212211121221112221222122211222211122112111111111111111111111111111111", "positions_angstrom": [[9.438, 1.567, 7.618], [3.667, 6.087, 7.777], [10.252, 8.343, 5.997], [7.912, 2.169, 7.771], [0.241, 3.894, 8.899], [3.003, 1.502, 14.646], [10.002, 3.6, 15.52], [0.986, 3.529, 7.526], [6.335, 0.138, 7.532], [7.056, 5.616, 11.668], [5.859, 3.011, 12.158], [3.45, 8.221, 9.301], [4.907, 9.695, 5.64], [1.499, 2.135, 10.844], [9.073, 8.654, 8.497], [3.161, 3.999, 11.427], [2.138, 5.193, 11.93], [6.789, 0.682, 11.735], [1.148, 5.551, 10.7], [4.141, 1.447, 11.079], [4.642, 5.464, 13.681], [6.328, 6.876, 10.982], [7.792, 0.658, 13.06], [1.468, 4.652, 13.324], [10.288, 5.03, 10.002], [6.342, 1.71, 7.887], [2.511, 9.424, 8.71], [1.383, 8.343, 6.201], [10.341, 0.283, 11.465], [2.467, 2.821, 7.648], [5.47, 8.047, 7.581], [5.261, 2.635, 7.071], [8.491, 9.638, 12.915], [9.355, 0.16, 6.837], [1.267, 4.969, 6.851], [10.402, 2.577, 6.762], [9.43, 6.233, 9.237], [3.481, 10.419, 6.052], [10.253, 1.352, 9.012], [1.781, 10.27, 9.831], [5.341, 6.463, 9.764], [2.72, 5.62, 6.531], [8.54, 4.286, 15.361], [9.393, 4.53, 11.317], [6.065, 1.938, 9.494], [5.442, 7.61, 12.168], [2.946, 2.403, 11.562], [7.583, 8.795, 6.252], [6.082, 9.27, 6.717], [5.776, 1.813, 11.097], [4.272, 6.898, 13.062], [8.983, 7.716, 9.776], [2.229, 6.995, 5.767], [6.88, 0.664, 14.423], [9.071, 9.065, 6.908], [2.196, 9.582, 5.482], [2.562, 2.046, 13.125], [1.453, 8.596, 7.807], [3.56, 4.339, 5.864], [7.463, 7.819, 10.338], [3.37, 10.364, 7.692], [9.935, 8.3, 10.93], [4.518, 7.212, 8.59], [3.714, 2.834, 6.551], [0.438, 8.975, 13.338], [3.931, 2.672, 15.293], [9.942, 9.356, 12.164], [8.481, 5.378, 12.432], [8.602, 5.675, 16.204], [0.678, 0.872, 10.233], [8.088, 4.427, 13.751], [3.457, 1.497, 5.621], [0.272, 9.739, 23.491], [3.777, 1.965, 23.7], [3.656, 0.049, 14.539], [9.042, 8.554, 21.852], [5.535, 0.612, 21.538], [7.276, 0.493, 25.08], [5.522, 3.348, 21.797], [7.271, 9.738, 23.493], [0.092, 8.537, 19.804], [7.355, 3.316, 19.932], [1.954, 5.786, 21.514], [5.523, 6.9, 25.511], [7.264, 4.708, 21.372], [3.775, 0.491, 25.079], [9.002, 1.999, 20.054], [7.272, 9.973, 21.346], [4.24, 9.709, 18.113], [2.024, 8.33, 23.976], [9.024, 3.083, 23.996], [9.022, 4.457, 25.465], [2.025, 1.643, 25.515], [8.973, 7.296, 20.197], [5.524, 8.33, 23.976], [0.3, 9.887, 21.336], [2.017, 2.069, 20.11], [5.602, 2.11, 20.08], [5.525, 7.311, 20.107], [3.775, 4.749, 21.361], [3.78, 9.986, 21.426], [7.273, 5.749, 25.09], [3.773, 5.75, 25.09], [5.511, 8.577, 21.805], [9.023, 6.898, 25.511], [5.522, 9.704, 25.443], [9.029, 0.563, 21.499], [2.022, 4.457, 25.464], [5.525, 3.081, 23.997], [2.078, 0.602, 21.536], [5.579, 5.857, 21.597], [5.605, 10.369, 16.828], [0.273, 5.749, 25.089], [3.879, 0.712, 19.569], [3.772, 4.489, 23.511], [0.275, 0.493, 25.079], [0.366, 0.729, 19.705], [9.241, 1.995, 17.932], [8.978, 5.873, 21.618], [0.273, 4.491, 23.509], [5.523, 4.458, 25.464], [7.274, 4.491, 23.51], [1.986, 8.592, 21.805], [0.274, 1.968, 23.7], [9.027, 9.702, 25.444], [2.022, 6.899, 25.509], [1.842, 2.357, 18.04], [3.774, 7.213, 23.694], [0.273, 7.212, 23.692], [9.024, 8.328, 23.976], [7.238, 6.106, 19.537], [9.051, 3.314, 21.831], [2.026, 3.082, 23.996], [9.025, 1.642, 25.518], [7.273, 7.212, 23.693], [7.276, 1.967, 23.701], [2.002, 3.308, 21.809], [2.022, 4.88, 17.029], [0.226, 4.694, 21.388], [5.527, 1.642, 25.518], [2.025, 9.704, 25.444], [7.254, 0.813, 19.61], [10.271, 9.562, 16.076], [3.769, 9.738, 23.491], [1.963, 7.241, 19.953], [4.838, 5.183, 16.369], [5.712, 3.684, 14.155], [9.378, 7.78, 14.958], [0.562, 0.535, 17.406], [3.777, 8.672, 19.889], [6.473, 6.429, 16.952], [0.229, 4.098, 17.76], [1.814, 9.132, 15.024], [5.278, 7.897, 18.064], [3.859, 7.826, 14.348], [2.519, 9.645, 17.223], [7.286, 3.37, 15.849], [5.641, 9.419, 14.863], [2.622, 5.735, 15.17], [0.249, 3.299, 19.896], [2.925, 6.597, 12.194], [9.135, 6.663, 13.073], [7.333, 8.565, 19.924], [7.163, 1.481, 17.055], [1.477, 1.345, 15.249], [3.885, 6.036, 19.751], [0.016, 5.886, 19.522], [5.572, 2.432, 18.066], [3.792, 3.602, 17.498], [0.296, 2.632, 13.691], [3.753, 3.314, 19.867], [1.079, 7.139, 15.353], [7.09, 7.919, 15.489], [8.94, 1.765, 13.223]]}, "structure_after_r2SCAN": {"cell_angstrom": [10.5, 10.5, 31.0], "elements": "Si O O O O Si O Si O O O O O O O O Si O O O O Si Si O Si Si Si Si O O O O O O O O O Si O O O Si Si O O O Si O Si Si Si Si O O Si O O O O O O O Si Si O O Si Si O Si O O O O O O O Hf O O O O O O Hf Hf Hf Hf Hf Hf Hf O O Hf Hf Hf Hf Hf Hf Hf Hf Hf Hf O O O O O Hf O O O Hf O O Hf O O O O O O O O O O O O O Hf O O Hf O O O O O Hf O O O O O Ho O Ho Ho Ho O Ho Ho Ho O O O O Ho Ho O O O O Ho O O O O Ho Ho O O O O", "tags": "000001100110010111111111100010001000000110111110011101001001010011111110221112121112121112222121111112212212211121221112221222122211222211122112111111111111111111111111111111", "positions_angstrom": [[9.438, 1.567, 7.618], [3.667, 6.087, 7.777], [10.252, 8.343, 5.997], [7.912, 2.169, 7.771], [0.241, 3.894, 8.899], [3.052, 1.222, 14.334], [10.091, 3.306, 15.139], [0.986, 3.529, 7.526], [6.335, 0.138, 7.532], [7.063, 5.47, 11.478], [5.741, 2.862, 12.121], [3.45, 8.221, 9.301], [4.907, 9.695, 5.64], [1.479, 2.189, 10.762], [9.073, 8.654, 8.497], [3.199, 3.99, 11.155], [2.172, 5.128, 11.762], [6.693, 0.545, 11.651], [1.125, 5.59, 10.629], [4.103, 1.375, 10.812], [4.631, 5.228, 13.446], [6.374, 6.808, 10.93], [7.76, 0.582, 12.92], [1.526, 4.472, 13.113], [10.277, 5.018, 9.967], [6.342, 1.71, 7.887], [2.511, 9.424, 8.71], [1.383, 8.343, 6.201], [10.488, 0.331, 11.558], [2.467, 2.821, 7.648], [5.47, 8.047, 7.581], [5.261, 2.635, 7.071], [8.508, 9.603, 12.742], [9.355, 0.16, 6.837], [1.267, 4.969, 6.851], [10.402, 2.577, 6.762], [9.43, 6.233, 9.237], [3.481, 10.419, 6.052], [10.253, 1.352, 9.012], [1.786, 10.276, 9.824], [5.35, 6.455, 9.736], [2.72, 5.62, 6.531], [8.625, 4.009, 15.11], [9.408, 4.368, 11.213], [6.12, 1.952, 9.473], [5.519, 7.5, 12.171], [3.0, 2.401, 11.359], [7.583, 8.795, 6.252], [6.082, 9.27, 6.717], [5.726, 1.716, 11.023], [4.312, 6.707, 12.955], [9.0, 7.713, 9.761], [2.229, 6.995, 5.767], [6.917, 0.479, 14.32], [9.071, 9.065, 6.908], [2.196, 9.582, 5.482], [2.682, 1.969, 12.899], [1.453, 8.596, 7.807], [3.56, 4.339, 5.864], [7.498, 7.8, 10.359], [3.37, 10.364, 7.692], [10.013, 8.383, 10.796], [4.518, 7.212, 8.59], [3.714, 2.834, 6.551], [0.443, 8.769, 13.192], [3.923, 2.362, 15.098], [9.984, 9.335, 12.089], [8.464, 5.234, 12.275], [8.798, 5.359, 16.014], [0.696, 0.881, 10.212], [8.032, 4.337, 13.594], [3.457, 1.497, 5.621], [0.259, 9.239, 22.956], [3.764, 1.465, 23.164], [3.737, -0.212, 14.156], [9.026, 8.064, 21.315], [5.53, 0.112, 21.031], [7.262, -0.008, 24.545], [5.534, 2.867, 21.287], [7.258, 9.238, 22.958], [0.089, 8.046, 19.281], [7.356, 2.851, 19.41], [1.944, 5.311, 20.96], [5.51, 6.399, 24.976], [7.251, 4.23, 20.85], [3.762, -0.009, 24.544], [9.006, 1.537, 19.554], [7.271, 9.493, 20.815], [4.235, 9.281, 17.654], [2.01, 7.83, 23.441], [9.011, 2.583, 23.46], [9.009, 3.957, 24.93], [2.012, 1.142, 24.98], [8.962, 6.831, 19.662], [5.511, 7.829, 23.44], [0.302, 9.394, 20.8], [2.011, 1.607, 19.628], [5.605, 1.625, 19.592], [5.493, 6.833, 19.593], [3.766, 4.283, 20.859], [3.757, 9.494, 20.911], [7.26, 5.249, 24.555], [3.76, 5.25, 24.554], [5.493, 8.085, 21.274], [9.01, 6.398, 24.976], [5.509, 9.204, 24.908], [9.033, 0.07, 20.97], [2.008, 3.957, 24.929], [5.512, 2.581, 23.461], [2.064, 0.117, 21.039], [5.567, 5.377, 21.075], [5.65, 9.932, 16.449], [0.26, 5.248, 24.554], [3.869, 0.248, 19.099], [3.758, 3.989, 22.975], [0.261, -0.008, 24.544], [0.378, 0.273, 19.194], [9.241, 1.577, 17.456], [8.953, 5.401, 21.078], [0.259, 3.99, 22.974], [5.51, 3.957, 24.929], [7.261, 3.991, 22.974], [1.974, 8.088, 21.26], [0.261, 1.468, 23.165], [9.013, 9.202, 24.909], [2.009, 6.398, 24.974], [1.872, 2.041, 17.582], [3.761, 6.713, 23.159], [0.26, 6.712, 23.157], [9.011, 7.828, 23.441], [7.207, 5.644, 18.985], [9.035, 2.837, 21.31], [2.012, 2.581, 23.46], [9.012, 1.141, 24.982], [7.26, 6.712, 23.158], [7.262, 1.467, 23.166], [1.982, 2.834, 21.302], [2.075, 4.644, 16.782], [0.206, 4.233, 20.88], [5.513, 1.142, 24.983], [2.012, 9.204, 24.909], [7.255, 0.352, 19.106], [10.287, 9.213, 15.768], [3.756, 9.238, 22.956], [1.949, 6.741, 19.389], [4.958, 4.774, 16.014], [5.674, 3.497, 14.146], [9.49, 7.458, 14.766], [0.539, 0.268, 16.933], [3.742, 8.177, 19.373], [6.586, 6.06, 16.6], [0.264, 3.774, 17.355], [1.915, 8.849, 14.728], [5.262, 7.444, 17.578], [3.921, 7.571, 14.284], [2.502, 9.365, 16.822], [7.377, 3.124, 15.645], [5.768, 9.083, 14.504], [2.652, 5.455, 14.924], [0.238, 2.841, 19.408], [2.958, 6.526, 12.077], [9.161, 6.544, 12.797], [7.321, 8.097, 19.386], [7.171, 1.1, 16.622], [1.486, 0.999, 14.824], [3.882, 5.525, 19.207], [0.01, 5.413, 19.012], [5.532, 1.996, 17.605], [3.808, 3.295, 17.199], [0.354, 2.369, 13.302], [3.757, 2.826, 19.426], [1.157, 6.866, 15.09], [7.187, 7.576, 15.176], [8.836, 1.751, 13.024]]}, "notes_on_the_results": {"known_limit": "Where our DFT code holds a lanthanide's 4f shell in the core, it uses pslibrary's PAW files with an added f projector. That projector was set by agreement with VASP, so a repeat in VASP isn't wholly independent. "}, "run_times": ["melt and quench of 2 cells with the learned potential PET-MAD, 64 runs (174 atoms): 2,765 to 5,926 s each on 4 vCPUs (AMD EPYC, Intel Xeon).", "r²SCAN relaxation in our DFT code, 128 runs (174 atoms): 174 to 1,104 s each on 16 vCPUs (AMD EPYC, Intel Xeon).", "HSE06 single point in our DFT code, 4 runs (174 atoms): 585 to 1,023 s each on 16 vCPUs (AMD EPYC, Intel Xeon)."]}